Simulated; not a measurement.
{"film": "amorphous In–Ga oxide (In:Ga = 1:2)", "defect": "one added H", "series": "Added H atoms in amorphous In–Ga oxide (In:Ga = 1:2), from site to site", "method": "Plane-wave PAW DFT in our DFT code, at the one k-point (¼, ¼, ¼) and at the film's own fixed lattice. r²SCAN found the structures, with the middle of a smooth cutoff at 330 eV in the searches and then at 540 eV. HSE06, DD-PBE0 and HISS are single points at those structures, at 510 eV. DD-PBE0 has 1/ε∞ = 0.284 of exact exchange, by the film's calculated ε∞, and HISS is a double range-separated hybrid. An even number of electrons was relaxed without spin, and then tested for a lower magnetic state in r²SCAN, but in the hybrids only at saddles with a narrow gap. \"HSE06, relaxed\" is no single point, but has each structure converged again in HSE06. At each charge DFT relaxed starting structures about the site, and for a full shell that stayed there a learned potential proposed more. The lowest form at the site was taken, which needn't be the lowest in the cell. Where hops were searched, it then settled, step by step, into any lower minimum that it reaches with its electrons kept, either over less than 0.2 eV or, if that minimum is no hop away, by a way no higher than its lowest hop. Values are for the settled form unless they say otherwise. H was searched throughout one sphere, of radius 3.5 Å about an O, so its forms lie at different places. At +1 it's a hydroxyl. At −1 it was searched as H⁻ on metal, and separately as a hydroxyl beside two electrons that metals trap within 4.2 Å of the H, and a level takes the lower of those in each method unless it says otherwise. That second search mostly began by drawing two metals together as the O between them made way. It had no learned potential, hops or settling, so how fast its form arises is unknown, and charge 0 wasn't started from it. A hop moves an O or H by over 1.5 Å to another site, or changes what an H is bonded to. It keeps any trapped electrons at every minimum and saddle on its way, and in r²SCAN has a barrier back of at least 0.15 eV. Its barrier is r²SCAN's highest saddle over the start, with no zero-point energy or correction for images. Where it has several, those within 0.1 eV of that one were tested too, and some lower ones, as where its prefactor is large. Its rate adds the waiting time over any of them that lengthens the wait by a quarter or more in some method. An untested one may still be the slowest. A rate is along that one way, and counts no time in any minimum but the start. A hop's end may fall further. A single hop may be undone, so these aren't the activation energies of diffusion. Climbing-image nudged elastic bands (NEBs) ran towards the likeliest neighbouring minima. A saddle was sought at each hump, and any that converged was relaxed down both sides, until saddles, or NEBs with no hump, joined the two ends, or a few rounds had run. The lowest hops found are given, with each sort of end in turn. Rates are from harmonic transition-state theory with quantum modes and no thermal expansion, times Skodje and Truhlar's tunnelling factor for a parabolic barrier. A prefactor is one saddle's rate divided by exp(−barrier/kT), so it includes the zero-point energy, which the barrier leaves out. Every method's rate has r²SCAN's prefactor, in which any other mode within 15 cm⁻¹ of zero counts as 15. The modes are the whole cell's, at the lower cutoff. Structures and charges are r²SCAN's. In, Ga and Zn count as bonded to O within 2.65, 2.35 and 2.5 Å, and to H within 2.45, 2.2 and 2.25. A bond to O is broken or made if it passes that by 0.15 Å on both sides. Coordinates are in Å from the O, the vacant site, the H or the middle of two H.", "film's_making": "The film is modelled by 8 cubic, periodic and stoichiometric cells of 180 atoms, with no surface and no hydrogen of their own. A learned potential cooled each from a melt, at 10 K/ps from 1,900 to 700 K, at no pressure. r²SCAN relaxed the cells to zero pressure, though a cube keeps a shear stress of about 1 GPa, and aged them: it put a vacancy (neutral, and +2) or a proton at each O, or a hydride beside each metal atom, relaxed, undid that and relaxed again, and kept any form that was over 0.04 eV lower with no O–O or metal–metal bond. A wider search can still find lower ones. A sputtered or ALD film isn't made so, and its structure may differ.", "known_errors": "At 34 sites r²SCAN's search was repeated with twice the effort and another seed. Of their 50 lowest barriers, 37 stayed within 0.05 eV. The rest moved by a median of 24%, and three several-fold, mostly as the defect began in another form. At the full cutoff and with opposite finite differences, 12 hops' r²SCAN prefactors moved by 0.08 of a decade (root mean square; 20%), but the harmonic approximation itself wasn't tested. Converged again in cells eight times as large, in r²SCAN at the lower cutoff, 61 barriers moved by 0.10 eV (root mean square; 12% of their mean), and most where the defect rearranges the film widely. Nine more had saddles whose filled level lay over r²SCAN's conduction edge or within 0.3 eV of it, and at least four of those ionised. Even with their electrons kept at the defect, the nine fell by 25% on average (17% in HSE06 at those structures), and two by over 75%. At the same structures, 31 r²SCAN barriers differed in VASP by 0.05 eV (root mean square; 6%). Against the RPA at the same structures, 36 barriers of defects with H were on average 12% lower in r²SCAN, and 7 to 8% in HSE06 and DD-PBE0, while HISS's scattered by 12%. For 24 of bare vacancies, the root mean square difference was 5% in HSE06 and DD-PBE0, 10% in r²SCAN and 14% in HISS. ", "lab_check": "We found no measurement of single hops in a film, or of H⁻'s, so only H⁺'s long-range diffusion was tested. For H⁺ in crystalline In₂O₃, HSE06's diffusivity at 450 °C was 6 times the measured one, within our bar of 30 times, but its activation energy was 44% (0.21 eV) too high, which misses our bar of 25%. In amorphous InGaZnO₄, HSE06's diffusivity (a geometric mean of eight cells) was off from four measured ones by a factor of 12 (from the logarithms' root mean square), within the bar of 30, being about 12 times too low at 100 °C and 19 times too high at 400. Its activation energy was 54% (0.44 eV) over the slope through those four, which misses the bar of 25%, and the other methods' were 46 to 68% over. The search was widened after the first comparison, in which HSE06 had a factor of 14 and 61%. The four are from one study, by way of a later paper's figure, of films rich in H whose ratio we took to be 1:1:1, and don't lie on one line: deuterium's slope up to 200 °C is 0.89 eV, and H's from 300 °C is 1.29. In crystalline ZnO, where we set no bar as measured slopes disagree, HSE06's diffusivity at 300 °C was about 85 times two measured ones, which traps may lower. Models of films' anneals and transistors' drift that were built on like calculations have missed their tests against measurements.", "cell": {"atoms": "In24 Ga48 O108", "side_Å": 13.02, "film's_density_g/cm³": 5.82}, "site": "cell 1, site 135, an O that was chosen at random, apart from its cell's others", "charges": [{"charge": "+1", "start": {"hydrogen_is": "a hydroxyl", "hydrogen": [{"nearest_O_Å": 0.984, "next_O_Å": 1.59, "between_those_O_Å": 2.56, "nearest_O's_metals": "Ga at 1.87 Å (5 O), In at 2.18 Å (6 O)", "Bader_charge_e": 0.63}]}, "search": "24 relaxations at neighbouring places, 50 NEBs and 58 saddles", "hops": [{"hop": "the proton moves to another O", "saddles_on_the_way": 5, "at_the_highest": "a rearrangement on the way", "H_moves_Å": [2.71], "film's_change": {"furthest_move": "Ga by 1.21 Å", "move_over_0.5_Å": "3 Ga and 2 O", "bonds_broken": "3 Ga–O", "bonds_made": "4 Ga–O"}, "saddle": {"its_unstable_mode_moves_most": "In", "hydrogen": [{"nearest_O_Å": 0.97, "next_O_Å": 2.12, "between_those_O_Å": 2.63, "nearest_O's_metals": "Ga at 1.89 Å (5 O), In at 2.14 Å (5 O)", "Bader_charge_e": 0.59}], "atoms_within_3.5_Å_of_the_moving_H_xyz": "H 0.00 0.00 0.00; O 0.67 -0.12 0.69; O 0.83 1.05 -1.65; O -1.86 1.09 -0.15; Ga 2.15 0.61 -0.21; Ga -1.37 1.14 1.66; O -1.74 -0.78 1.64; In 0.02 -1.97 1.56; In -1.11 0.51 -2.37; O -0.07 -2.33 -1.32; Ga -2.72 -0.99 0.03; O -2.31 -1.06 -1.78; O -0.50 2.79 1.51; O 2.38 2.37 0.31", "imaginary_wavenumber_cm⁻¹": 49}, "end": {"hydrogen_is": "a hydroxyl", "hydrogen": [{"nearest_O_Å": 0.975, "next_O_Å": 2.05, "between_those_O_Å": 2.9, "nearest_O's_metals": "Ga at 1.88 Å (5 O), In at 2.15 Å (5 O)", "Bader_charge_e": 0.59}]}, "end_over_the_start_eV": {"r²SCAN": 1.48, "HSE06": 1.57, "DD-PBE0": 1.61, "HISS": 1.77, "HSE06, relaxed": 1.57}, "barrier_eV": {"r²SCAN": 1.65, "HSE06": 1.79, "DD-PBE0": 1.84, "HISS": 2.04, "HSE06, relaxed": 1.8}, "barrier's_range_across_methods": {"eV": 0.38, "percent_of_their_mean": 21}, "zero-point_change_eV": -0.08, "rates": {"100 °C": {"prefactor_THz": 210.0, "log10_of_the_rate_per_second": {"r²SCAN": -8.0, "HSE06": -9.9, "DD-PBE0": -10.6, "HISS": -13.2, "HSE06, relaxed": -9.9}, "range_in_decades": 5.2, "H's_rate_over_D's": 0.9}, "250 °C": {"prefactor_THz": 160.0, "log10_of_the_rate_per_second": {"r²SCAN": -1.7, "HSE06": -3.0, "DD-PBE0": -3.6, "HISS": -5.4, "HSE06, relaxed": -3.1}, "range_in_decades": 3.7, "H's_rate_over_D's": 0.9}, "400 °C": {"prefactor_THz": 150.0, "log10_of_the_rate_per_second": {"r²SCAN": 1.8, "HSE06": 0.8, "DD-PBE0": 0.4, "HISS": -1.1, "HSE06, relaxed": 0.7}, "range_in_decades": 2.9, "H's_rate_over_D's": 0.9}}}, {"hop": "the proton moves to another O", "saddles_on_the_way": 3, "H_moves_Å": [2.45], "film's_change": {"furthest_move": "Ga by 1.15 Å", "move_over_0.5_Å": "2 Ga and 3 O", "bonds_broken": "1 In–O and 2 Ga–O", "bonds_made": "3 Ga–O"}, "saddle": {"its_unstable_mode_moves_most": "H", "hydrogen": [{"nearest_O_Å": 1.207, "next_O_Å": 1.28, "between_those_O_Å": 2.41, "nearest_O's_metals": "Ga at 1.85 Å (5 O), Ga at 1.94 Å (4 O)", "Bader_charge_e": 0.62}], "atoms_within_3.5_Å_of_the_moving_H_xyz": "H 0.00 0.00 0.00; O -1.16 -0.28 -0.16; O 1.21 -0.35 0.20; Ga -0.36 -1.93 -0.40; Ga 1.74 -1.60 1.57; Ga 2.31 -0.93 -1.44; O 0.85 -2.23 -1.78; O 0.08 -2.77 1.16; O 1.64 0.57 -2.49; Ga -2.86 -0.47 -1.09; Ga 0.61 2.81 1.27; O 0.50 -0.67 3.09; O -0.75 2.15 2.35; O -0.61 3.21 -0.25; In -1.37 0.30 3.08; O 2.03 2.73 -0.04; O -1.76 -2.67 -1.38", "imaginary_wavenumber_cm⁻¹": 1210}, "end": {"hydrogen_is": "a hydroxyl", "hydrogen": [{"nearest_O_Å": 0.983, "next_O_Å": 1.85, "between_those_O_Å": 2.7, "nearest_O's_metals": "Ga at 1.97 Å (6 O), Ga at 2.14 Å (5 O), In at 2.47 Å (6 O)", "Bader_charge_e": 0.62}]}, "end_over_the_start_eV": {"r²SCAN": 1.34, "HSE06": 1.41, "DD-PBE0": 1.44, "HISS": 1.53, "HSE06, relaxed": 1.41}, "barrier_eV": {"r²SCAN": 1.7, "HSE06": 1.78, "DD-PBE0": 1.83, "HISS": 2.0, "HSE06, relaxed": 1.78}, "barrier's_range_across_methods": {"eV": 0.3, "percent_of_their_mean": 17}, "zero-point_change_eV": -0.19, "rates": {"100 °C": {"prefactor_THz": 65000.0, "log10_of_the_rate_per_second": {"r²SCAN": -6.1, "HSE06": -7.2, "DD-PBE0": -7.9, "HISS": -10.2, "HSE06, relaxed": -7.2}, "range_in_decades": 4.1, "H's_rate_over_D's": 5.6}, "250 °C": {"prefactor_THz": 12000.0, "log10_of_the_rate_per_second": {"r²SCAN": -0.3, "HSE06": -1.0, "DD-PBE0": -1.6, "HISS": -3.2, "HSE06, relaxed": -1.1}, "range_in_decades": 2.9, "H's_rate_over_D's": 3.2}, "400 °C": {"prefactor_THz": 5500.0, "log10_of_the_rate_per_second": {"r²SCAN": 3.0, "HSE06": 2.4, "DD-PBE0": 2.0, "HISS": 0.8, "HSE06, relaxed": 2.4}, "range_in_decades": 2.3, "H's_rate_over_D's": 2.5}}, "notes": ["Its prefactor is unusually large, as the modes are much softer at the saddle. The harmonic rate may be too high, or another of its saddles may limit it."]}, {"hop": "the proton moves to another O", "saddles_on_the_way": 3, "H_moves_Å": [3.34], "film's_change": {"furthest_move": "Ga by 1.00 Å", "move_over_0.5_Å": "3 Ga and 4 O", "bonds_broken": "1 In–O and 2 Ga–O", "bonds_made": "3 Ga–O"}, "saddle": {"its_unstable_mode_moves_most": "O", "hydrogen": [{"nearest_O_Å": 0.985, "next_O_Å": 1.74, "between_those_O_Å": 2.59, "nearest_O's_metals": "Ga at 1.90 Å (4 O), Ga at 1.91 Å (4 O)", "Bader_charge_e": 0.6}], "moving_O's_metals": "Ga at 1.76 Å (4 O), Ga at 1.86 Å (4 O)", "atoms_within_3.5_Å_of_the_moving_O_xyz": "O 0.00 0.00 0.00; H -0.23 -1.47 -0.90; Ga 1.42 -0.91 0.50; Ga -1.85 -0.01 -0.21; O -0.20 -2.45 -0.82; O -2.06 1.47 0.82; O -1.88 0.29 -2.03; O -2.56 -1.62 0.34; O 2.44 -1.70 -0.88; O 2.96 -0.02 1.11; In -0.98 3.08 0.13; O 1.57 -2.14 1.91; O -0.30 2.69 -1.90; Ga -0.63 1.23 -3.18", "imaginary_wavenumber_cm⁻¹": 78}, "end": {"hydrogen_is": "a hydroxyl", "hydrogen": [{"nearest_O_Å": 0.973, "next_O_Å": 2.2, "between_those_O_Å": 3.06, "nearest_O's_metals": "Ga at 1.93 Å (4 O), Ga at 2.23 Å (5 O), Ga at 2.33 Å (5 O)", "Bader_charge_e": 0.58}]}, "end_over_the_start_eV": {"r²SCAN": 1.17, "HSE06": 1.28, "DD-PBE0": 1.32, "HISS": 1.46, "HSE06, relaxed": 1.28}, "barrier_eV": {"r²SCAN": 1.74, "HSE06": 1.79, "DD-PBE0": 1.82, "HISS": 1.89}, "barrier's_range_across_methods": {"eV": 0.15, "percent_of_their_mean": 8}, "zero-point_change_eV": -0.05, "rates": {"100 °C": {"prefactor_THz": 730.0, "log10_of_the_rate_per_second": {"r²SCAN": -8.6, "HSE06": -9.4, "DD-PBE0": -9.7, "HISS": -10.6}, "range_in_decades": 2.0, "H's_rate_over_D's": 1.0}, "250 °C": {"prefactor_THz": 720.0, "log10_of_the_rate_per_second": {"r²SCAN": -1.9, "HSE06": -2.4, "DD-PBE0": -2.7, "HISS": -3.3}, "range_in_decades": 1.4, "H's_rate_over_D's": 1.0}, "400 °C": {"prefactor_THz": 720.0, "log10_of_the_rate_per_second": {"r²SCAN": 1.8, "HSE06": 1.4, "DD-PBE0": 1.2, "HISS": 0.7}, "range_in_decades": 1.1, "H's_rate_over_D's": 1.0}}, "notes": ["At the saddle, relaxing in HSE06 led to another structure, with a move of 0.9 Å, so that has no value."]}]}, {"charge": "−1", "start": {"hydrogen_is": "H on metal", "hydrogen": [{"nearest_O_Å": 2.552, "its_metals": "Ga at 1.55 Å (3 O)", "Bader_charge_e": -0.38}]}, "search": "42 relaxations at neighbouring places, 22 NEBs and 26 saddles", "ionising": "It can give electrons to the conduction band, as it becomes a hydroxyl. In r²SCAN the lowest such way found has its top 1.19 eV over the start. That is only an upper bound, and has no rate, since the band lies well over its true edge at this k-point.", "hops": [{"hop": "H moves among the metals", "saddles_on_the_way": 1, "H_moves_Å": [2.92], "film's_change": {"furthest_move": "Ga by 1.17 Å", "move_over_0.5_Å": "2 Ga, 4 O and 1 In", "bonds_broken": "2 In–O and 1 Ga–O", "bonds_made": "2 In–O and 6 Ga–O"}, "saddle": {"its_unstable_mode_moves_most": "H", "hydrogen": [{"nearest_O_Å": 2.358, "its_metals": "In at 1.79 Å (5 O)", "Bader_charge_e": -0.42}], "atoms_within_3.5_Å_of_the_moving_H_xyz": "H 0.00 0.00 0.00; In 1.77 0.28 -0.01; O -0.31 -1.83 -1.45; Ga -0.14 -2.47 0.22; O 1.40 1.13 1.85; O -1.16 1.33 -1.99; Ga -1.34 -0.53 -2.33; O 1.60 -2.19 0.88; O 1.89 2.21 -1.14; Ga -2.08 2.25 -0.71; O -2.73 -1.06 -1.20; O 2.55 -0.80 -1.74; O -1.53 -0.42 2.90; O -1.73 2.63 1.02; In 0.23 2.87 1.89", "imaginary_wavenumber_cm⁻¹": 125}, "end": {"hydrogen_is": "H on metal", "hydrogen": [{"nearest_O_Å": 2.374, "its_metals": "In at 1.84 Å (5 O), In at 1.95 Å (5 O)", "Bader_charge_e": -0.44}]}, "end_over_the_start_eV": {"r²SCAN": 0.27, "HSE06": 0.24, "DD-PBE0": 0.25, "HISS": 0.38, "HSE06, relaxed": 0.23}, "barrier_eV": {"r²SCAN": 0.89, "HSE06": 0.86, "DD-PBE0": 0.86, "HISS": 0.97, "HSE06, relaxed": 0.85}, "barrier's_range_across_methods": {"eV": 0.13, "percent_of_their_mean": 14}, "zero-point_change_eV": -0.04, "rates": {"100 °C": {"prefactor_THz": 33.0, "log10_of_the_rate_per_second": {"r²SCAN": 1.5, "HSE06": 1.9, "DD-PBE0": 1.8, "HISS": 0.4, "HSE06, relaxed": 2.1}, "range_in_decades": 1.7, "H's_rate_over_D's": 1.3}, "250 °C": {"prefactor_THz": 26.0, "log10_of_the_rate_per_second": {"r²SCAN": 4.8, "HSE06": 5.2, "DD-PBE0": 5.1, "HISS": 4.1, "HSE06, relaxed": 5.3}, "range_in_decades": 1.2, "H's_rate_over_D's": 1.2}, "400 °C": {"prefactor_THz": 23.0, "log10_of_the_rate_per_second": {"r²SCAN": 6.7, "HSE06": 6.9, "DD-PBE0": 6.9, "HISS": 6.1, "HSE06, relaxed": 7.0}, "range_in_decades": 0.9, "H's_rate_over_D's": 1.2}}}, {"hop": "H moves among the metals", "saddles_on_the_way": 4, "H_moves_Å": [3.83], "film's_change": {"furthest_move": "O by 1.50 Å", "move_over_0.5_Å": "4 O and 1 Ga", "bonds_broken": "2 In–O and 1 Ga–O", "bonds_made": "2 In–O and 4 Ga–O"}, "saddle": {"its_unstable_mode_moves_most": "H", "hydrogen": [{"nearest_O_Å": 2.121, "its_metals": "Ga at 1.58 Å (4 O), In at 2.19 Å (5 O)", "Bader_charge_e": -0.45}], "atoms_within_3.5_Å_of_the_moving_H_xyz": "H 0.00 0.00 0.00; Ga 1.26 0.24 0.92; O -0.51 -2.04 0.29; O -1.53 1.33 -0.77; In -2.02 -0.73 -0.44; O 1.25 1.96 0.12; Ga 0.06 1.95 -1.39; O 2.29 -0.95 -0.37; Ga 0.94 -2.22 -0.87; O 0.57 -0.71 2.51; O 0.62 -1.51 -2.52; In 2.74 0.23 -2.07; O 1.41 1.71 -2.67; O 2.96 0.40 1.77", "imaginary_wavenumber_cm⁻¹": 161}, "end": {"hydrogen_is": "H on metal", "hydrogen": [{"nearest_O_Å": 2.117, "its_metals": "Ga at 1.61 Å (5 O), In at 2.05 Å (4 O)", "Bader_charge_e": -0.44}]}, "end_over_the_start_eV": {"r²SCAN": 0.45, "HSE06": 0.41, "DD-PBE0": 0.42, "HISS": 0.53, "HSE06, relaxed": 0.39}, "barrier_eV": {"r²SCAN": 1.26, "HSE06": 1.22, "DD-PBE0": 1.23, "HISS": 1.33, "HSE06, relaxed": 1.2}, "barrier's_range_across_methods": {"eV": 0.13, "percent_of_their_mean": 10}, "zero-point_change_eV": -0.01, "rates": {"100 °C": {"prefactor_THz": 77.0, "log10_of_the_rate_per_second": {"r²SCAN": -3.2, "HSE06": -2.5, "DD-PBE0": -2.8, "HISS": -4.0, "HSE06, relaxed": -2.3}, "range_in_decades": 1.7, "H's_rate_over_D's": 1.0}, "250 °C": {"prefactor_THz": 86.0, "log10_of_the_rate_per_second": {"r²SCAN": 1.8, "HSE06": 2.2, "DD-PBE0": 2.1, "HISS": 1.2, "HSE06, relaxed": 2.4}, "range_in_decades": 1.2, "H's_rate_over_D's": 1.1}, "400 °C": {"prefactor_THz": 91.0, "log10_of_the_rate_per_second": {"r²SCAN": 4.5, "HSE06": 4.8, "DD-PBE0": 4.7, "HISS": 4.0, "HSE06, relaxed": 5.0}, "range_in_decades": 0.9, "H's_rate_over_D's": 1.1}}}]}], "note_on_the_runs": "A run of rough relaxations has up to four, with the time of all and the steps of the longest.", "run_times": ["rough r²SCAN relaxations of a search, in our DFT code, 21 runs (181 atoms): 216 to 1,909 s each on 4 vCPUs (AMD EPYC, Intel Xeon).", "rough r²SCAN bands, with their saddles and descents, in our DFT code, 35 runs (181 atoms): 152 to 5,747 s each on 8 vCPUs (AMD EPYC, Intel Xeon).", "rough r²SCAN bands, with their saddles and descents, in our DFT code, 37 runs (181 atoms): 339 to 3,614 s each on 4 vCPUs (AMD EPYC, Intel Xeon).", "r²SCAN saddle search and single point, in our DFT code, 6 runs (181 atoms): 337 to 845 s each on 8 vCPUs (AMD EPYC, Intel Xeon).", "single points in HSE06, DD-PBE0, HISS, with the search for lower states, in our DFT code, 10 runs (181 atoms): 39 to 61 s each on one H100.", "HSE06 saddle search and single point, in our DFT code, 5 runs (181 atoms): 31 to 99 s each on one H100.", "r²SCAN relaxation and single point, in our DFT code, 5 runs (181 atoms): 310 to 594 s each on 8 vCPUs (Intel Xeon).", "HSE06 relaxation and single point, in our DFT code, 5 runs (181 atoms): 23 to 37 s each on one H100.", "the whole cell's rough r²SCAN force constants, by finite differences, in our DFT code, 7 runs (181 atoms): 207 to 249 s each on one H100."]}